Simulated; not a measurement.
{"material": "amorphous B₀.₇Ca₀.₃O₁.₃₅ on 4H-SiC", "family": "amorphous insulators on GaN and silicon carbide", "design": {"channel": "4H-SiC", "host": "B", "guest": "Ca", "share": 0.3, "nitrogen": 0}, "what": "one cell of amorphous B₀.₇Ca₀.₃O₁.₃₅", "formula": "Ca16B38O73", "method": "Quenched from the melt with the learned potential PET-MAD, which also gave the vibrations, and relaxed with its cell in r²SCAN (our DFT code). The gap with vibrations is from one snapshot, so its difference from the gap at rest is noisy. A gap is at Γ. It passes over one filled level for every 20 anions, and up to as many empty ones that are spread over fewer than ten atoms. The optical permittivity is from r²SCAN in VASP.", "check_against_measurements": {"summary": "Barriers for holes were compared with 18 photoemission values from three groups, mostly of simple oxides on GaN. A change of insulator within one group's values was 0.63 eV off, against 1.03 eV for predicting no change, but among the metal oxides alone it was hardly better than predicting no change. Barriers for electrons failed the same check (1.6 eV off, no better than no change), and oxynitrides, the interface's own dipole and the other properties are unchecked.", "properties": {"barrier for holes": {"bar": "missed, with an error in a change of 0.63 eV, where 0.5 was allowed and predicting no change gives 1.03", "least_change_taken_as_resolved": "0.65 eV"}}, "failed": {"barrier for electrons": "an error in a change of 1.63 eV, against a bar of 0.50 and 1.60 for predicting no change"}}, "known_limit": "Against 12 measured cases on GaN and SiC, ten of this method's conduction edges were within about 0.8 eV, as often high as low. MgO's was about 3 eV too low, and that of an oxide of Al and Ti 1.5 eV too high. So a change in the barrier for electrons between insulators was no better than predicting none.", "caveats": ["By our own rule, a cell is partly crystallised if its cations' strongest Bragg peak is over half a perfect crystal's. Glassy ones have 0.15 to 0.4 of it, and some lie between.", "The hybrid's gaps of these glasses can miss those of real films by about 2 eV either way. Silica's is 9.9 eV against a measured 8.9 (Afanas'ev and Stesmans, 2000), and MgO's barriers on GaN are 2.3 eV for holes and 0.1 for electrons, against a measured 1.2 and 2.8 (Supardan and colleagues, 2019)."], "quench_ps": 15.3, "partly_crystallised": false, "density_g_cm3": 2.16, "optical_permittivity_zz": 2.329, "gap_ev": {"r2scan": 4.996, "hse06": 6.025, "dielectric_dependent_pbe0": 8.474, "dielectric_dependent_pbe0_with_vibrations": 8.101}, "cations": {"B": {"anions_around": 2.947, "median_bond_angstrom": 1.38}, "Ca": {"anions_around": 6.25, "median_bond_angstrom": 2.4}}, "largest_force_left_ev_angstrom": 0.053, "structure_from_learned_potential": {"lattice_angstrom": [[12.158, 0.0, 0.0], [0.0, 12.158, 0.0], [0.0, 0.0, 12.158]], "sites_fractional": [["B", 0.1623, 0.3074, 0.1], ["Ca", 0.3913, 0.9818, 0.2677], ["B", 0.7137, 0.957, 0.5169], ["O", 0.3419, 0.162, 0.6453], ["O", 0.3804, 0.7313, 0.2979], ["O", 0.5514, 0.9079, 0.0462], ["B", 0.3703, 0.9885, 0.483], ["O", 0.1622, 0.2113, 0.8145], ["O", 0.0826, 0.3629, 0.1572], ["O", 0.1288, 0.7824, 0.6793], ["Ca", 0.4407, 0.2318, 0.5024], ["B", 0.459, 0.4201, 0.3447], ["O", 0.3932, 0.2625, 0.8652], ["O", 0.3865, 0.5913, 0.967], ["B", 0.088, 0.1791, 0.7505], ["B", 0.7495, 0.2337, 0.0441], ["B", 0.5266, 0.831, 0.9615], ["O", 0.8292, 0.0264, 0.067], ["Ca", 0.8736, 0.0307, 0.6975], ["O", 0.6347, 0.2247, 0.5359], ["Ca", 0.1013, 0.472, 0.4406], ["B", 0.4138, 0.3687, 0.893], ["O", 0.0605, 0.2859, 0.415], ["B", 0.7219, 0.6407, 0.1894], ["O", 0.6034, 0.3651, 0.7277], ["O", 0.327, 0.7105, 0.1067], ["O", 0.241, 0.8419, 0.2121], ["O", 0.8764, 0.0748, 0.5084], ["Ca", 0.4845, 0.7338, 0.7573], ["O", 0.5751, 0.7359, 0.9443], ["O", 0.0169, 0.1518, 0.6813], ["B", 0.3372, 0.4799, 0.499], ["O", 0.2546, 0.5529, 0.5046], ["Ca", 0.5264, 0.6248, 0.3069], ["O", 0.7711, 0.3019, 0.4106], ["B", 0.6169, 0.0076, 0.693], ["O", 0.1462, 0.5545, 0.1444], ["O", 0.1644, 0.206, 0.0526], ["O", 0.4112, 0.0759, 0.4253], ["O", 0.8679, 0.808, 0.1246], ["O", 0.222, 0.2369, 0.3131], ["B", 0.951, 0.5059, 0.644], ["B", 0.888, 0.9812, 0.4548], ["O", 0.6109, 0.1201, 0.698], ["O", 0.6839, 0.3203, 0.0399], ["Ca", 0.9728, 0.906, 0.998], ["B", 0.9828, 0.0512, 0.3117], ["B", 0.2752, 0.3355, 0.3064], ["O", 0.5536, 0.9415, 0.7544], ["B", 0.4025, 0.633, 0.074], ["B", 0.8832, 0.1162, 0.1377], ["Ca", 0.7099, 0.9019, 0.1657], ["O", 0.4077, 0.0432, 0.0878], ["O", 0.7855, 0.2049, 0.6656], ["Ca", 0.7142, 0.3562, 0.2287], ["Ca", 0.9154, 0.2546, 0.532], ["O", 0.5884, 0.0003, 0.267], ["O", 0.804, 0.2071, 0.14], ["B", 0.0329, 0.811, 0.7339], ["O", 0.6811, 0.7228, 0.2392], ["O", 0.4424, 0.8694, 0.8904], ["B", 0.3203, 0.7552, 0.2108], ["B", 0.3652, 0.0581, 0.6738], ["O", 0.6398, 0.0096, 0.4557], ["O", 0.9474, 0.8538, 0.6822], ["O", 0.6368, 0.1736, 0.3492], ["B", 0.2223, 0.7415, 0.7326], ["B", 0.1481, 0.5909, 0.0394], ["O", 0.9355, 0.7196, 0.2867], ["B", 0.1379, 0.8127, 0.2445], ["B", 0.5921, 0.4656, 0.7477], ["O", 0.0484, 0.8432, 0.1829], ["O", 0.7385, 0.5483, 0.1455], ["O", 0.0941, 0.6858, 0.0022], ["O", 0.0061, 0.6366, 0.4469], ["Ca", 0.3026, 0.7369, 0.4876], ["O", 0.5833, 0.5668, 0.771], ["Ca", 0.286, 0.3181, 0.7187], ["O", 0.8479, 0.0022, 0.8768], ["B", 0.4678, 0.9742, 0.8342], ["B", 0.3037, 0.526, 0.9276], ["O", 0.197, 0.5301, 0.9574], ["Ca", 0.8794, 0.7289, 0.5548], ["Ca", 0.2933, 0.1173, 0.9405], ["O", 0.424, 0.5008, 0.419], ["O", 0.5079, 0.7134, 0.5513], ["B", 0.6188, 0.0597, 0.3531], ["O", 0.3324, 0.4455, 0.8531], ["B", 0.6883, 0.2355, 0.4332], ["B", 0.1137, 0.7264, 0.8983], ["O", 0.3452, 0.3857, 0.5573], ["B", 0.0808, 0.1246, 0.0442], ["O", 0.489, 0.5993, 0.1306], ["B", 0.9459, 0.7893, 0.1976], ["O", 0.7056, 0.6685, 0.5122], ["O", 0.3166, 0.7285, 0.6816], ["O", 0.8956, 0.0651, 0.2436], ["O", 0.3875, 0.331, 0.3274], ["B", 0.1751, 0.4422, 0.1754], ["O", 0.253, 0.3759, 0.1046], ["O", 0.0311, 0.7901, 0.8506], ["B", 0.0215, 0.6987, 0.3582], ["O", 0.075, 0.1139, 0.3149], ["O", 0.3221, 0.9064, 0.4277], ["O", 0.5092, 0.0529, 0.9205], ["O", 0.9711, 0.9595, 0.3817], ["B", 0.6077, 0.6907, 0.5348], ["O", 0.995, 0.4216, 0.6009], ["O", 0.9095, 0.5919, 0.6819], ["O", 0.8055, 0.8996, 0.4744], ["B", 0.6841, 0.1902, 0.6341], ["O", 0.2093, 0.7122, 0.8434], ["O", 0.7567, 0.1637, 0.9506], ["B", 0.4871, 0.006, 0.0245], ["O", 0.2204, 0.4352, 0.2891], ["Ca", 0.587, 0.2396, 0.8779], ["O", 0.9819, 0.1522, 0.087], ["O", 0.1248, 0.7458, 0.3357], ["B", 0.8109, 0.0627, 0.959], ["O", 0.5068, 0.4008, 0.9388], ["O", 0.6991, 0.9544, 0.6301], ["Ca", 0.5957, 0.5487, 0.9868], ["B", 0.1133, 0.2169, 0.3479], ["O", 0.1102, 0.0328, 0.9908], ["O", 0.372, 0.0244, 0.7845], ["O", 0.3838, 0.9772, 0.5975], ["O", 0.5576, 0.4303, 0.2996]]}, "structure_after_r2scan": {"lattice_angstrom": [[12.049, 0.012, -0.083], [0.012, 11.601, 0.238], [-0.083, 0.238, 12.218]], "sites_fractional": [["B", 0.1545, 0.2883, 0.1074], ["Ca", 0.4033, 0.0123, 0.2514], ["B", 0.7162, 0.9482, 0.5117], ["O", 0.3213, 0.1561, 0.6354], ["O", 0.4278, 0.8298, 0.2044], ["O", 0.5554, 0.8915, 0.0187], ["B", 0.3726, 0.9692, 0.4727], ["O", 0.1625, 0.2313, 0.8149], ["O", 0.0786, 0.3395, 0.1727], ["O", 0.1345, 0.8, 0.6902], ["Ca", 0.4325, 0.2371, 0.5025], ["B", 0.4897, 0.4154, 0.3355], ["O", 0.3923, 0.2535, 0.8632], ["O", 0.3788, 0.5406, 0.0259], ["B", 0.0769, 0.1963, 0.7676], ["B", 0.7515, 0.2575, 0.052], ["B", 0.5218, 0.8035, 0.9475], ["O", 0.7956, 0.0268, 0.0824], ["Ca", 0.8533, 0.0349, 0.7151], ["O", 0.6334, 0.2276, 0.518], ["Ca", 0.1452, 0.4737, 0.4524], ["B", 0.42, 0.3627, 0.8891], ["O", 0.0741, 0.2877, 0.4254], ["B", 0.6948, 0.6402, 0.2425], ["O", 0.5042, 0.3384, 0.6755], ["O", 0.3055, 0.6998, 0.1159], ["O", 0.2358, 0.8751, 0.1796], ["O", 0.8736, 0.082, 0.5261], ["Ca", 0.4914, 0.7107, 0.7406], ["O", 0.5635, 0.6988, 0.9426], ["O", 0.9934, 0.1663, 0.7136], ["B", 0.3634, 0.5027, 0.4735], ["O", 0.3098, 0.6044, 0.4601], ["Ca", 0.4642, 0.7034, 0.3521], ["O", 0.7925, 0.3157, 0.4277], ["B", 0.5988, 0.9896, 0.6694], ["O", 0.127, 0.5444, 0.1435], ["O", 0.1578, 0.1848, 0.0581], ["O", 0.4134, 0.0689, 0.4304], ["O", 0.8532, 0.8025, 0.1512], ["O", 0.2366, 0.2326, 0.3264], ["B", 0.0087, 0.5108, 0.6641], ["B", 0.8939, 0.989, 0.4703], ["O", 0.5878, 0.1072, 0.6694], ["O", 0.7025, 0.358, 0.0595], ["Ca", 0.9477, 0.9075, 0.006], ["B", 0.9854, 0.0575, 0.3169], ["B", 0.2892, 0.3355, 0.3065], ["O", 0.5285, 0.9188, 0.7226], ["B", 0.3848, 0.6122, 0.116], ["B", 0.8764, 0.1077, 0.1402], ["Ca", 0.6796, 0.8829, 0.1682], ["O", 0.4222, 0.0434, 0.0613], ["O", 0.756, 0.2135, 0.6784], ["Ca", 0.7568, 0.3688, 0.2427], ["Ca", 0.9287, 0.2656, 0.5472], ["O", 0.5939, 0.0203, 0.2554], ["O", 0.8269, 0.2211, 0.1338], ["B", 0.0344, 0.8278, 0.7393], ["O", 0.6542, 0.7226, 0.294], ["O", 0.4364, 0.8418, 0.8735], ["B", 0.3294, 0.8011, 0.1668], ["B", 0.3319, 0.0431, 0.6596], ["O", 0.6456, 0.0012, 0.4425], ["O", 0.9489, 0.8685, 0.6806], ["O", 0.6829, 0.1761, 0.3416], ["B", 0.2254, 0.7492, 0.75], ["B", 0.1373, 0.5923, 0.042], ["O", 0.952, 0.7275, 0.3127], ["B", 0.1417, 0.8333, 0.2261], ["B", 0.5398, 0.44, 0.6892], ["O", 0.0391, 0.8542, 0.18], ["O", 0.732, 0.5627, 0.1842], ["O", 0.085, 0.6959, 0.0082], ["O", 0.0608, 0.6618, 0.4663], ["Ca", 0.2425, 0.7706, 0.5213], ["O", 0.5713, 0.5406, 0.7024], ["Ca", 0.2929, 0.3272, 0.7099], ["O", 0.8069, 0.0068, 0.8913], ["B", 0.451, 0.9504, 0.8111], ["B", 0.2974, 0.5072, 0.955], ["O", 0.1889, 0.5363, 0.9595], ["Ca", 0.9034, 0.7285, 0.5576], ["Ca", 0.2867, 0.105, 0.928], ["O", 0.4658, 0.4922, 0.4193], ["O", 0.5487, 0.7176, 0.5383], ["B", 0.6395, 0.0658, 0.3425], ["O", 0.3303, 0.4431, 0.8684], ["B", 0.7081, 0.2429, 0.4305], ["B", 0.1117, 0.7449, 0.9081], ["O", 0.3165, 0.4091, 0.5282], ["B", 0.0793, 0.0998, 0.0332], ["O", 0.4668, 0.5941, 0.1871], ["B", 0.9416, 0.7932, 0.2148], ["O", 0.7434, 0.6388, 0.5394], ["O", 0.3106, 0.7119, 0.6944], ["O", 0.895, 0.0616, 0.2499], ["O", 0.4023, 0.3333, 0.3189], ["B", 0.1671, 0.4314, 0.1768], ["O", 0.2415, 0.3647, 0.1022], ["O", 0.0272, 0.8066, 0.8536], ["B", 0.0522, 0.7173, 0.3677], ["O", 0.0771, 0.1243, 0.3065], ["O", 0.3641, 0.8716, 0.4153], ["O", 0.5025, 0.0347, 0.8853], ["O", 0.9831, 0.9742, 0.4034], ["B", 0.6449, 0.6737, 0.5388], ["O", 0.0509, 0.4222, 0.6221], ["O", 0.9662, 0.6006, 0.6971], ["O", 0.8151, 0.8979, 0.4782], ["B", 0.6672, 0.1883, 0.6213], ["O", 0.2128, 0.7362, 0.862], ["O", 0.731, 0.1809, 0.9649], ["B", 0.4915, 0.9938, 0.9955], ["O", 0.2273, 0.4353, 0.2838], ["Ca", 0.5795, 0.2195, 0.8414], ["O", 0.9746, 0.0993, 0.0727], ["O", 0.1473, 0.7692, 0.3242], ["B", 0.7769, 0.069, 0.9749], ["O", 0.5237, 0.3931, 0.9116], ["O", 0.692, 0.9396, 0.6225], ["Ca", 0.5821, 0.5135, 0.0443], ["B", 0.123, 0.2197, 0.3539], ["O", 0.1108, 0.0191, 0.9647], ["O", 0.3471, 1.0, 0.7684], ["O", 0.3295, 0.959, 0.581], ["O", 0.5869, 0.4026, 0.294]]}, "run_times": ["r²SCAN and HSE06 on the channel's crystal in our DFT code (8 atoms): 8 s on 16 vCPUs (Intel Xeon).", "melt, quench and vibrations of the glass with PET-MAD, 6 runs (127 atoms): 3,410 to 4,682 s each on 4 vCPUs (AMD EPYC).", "r²SCAN relaxation of the glass in our DFT code, 6 runs (127 atoms): 253 to 1,077 s each on 16 vCPUs (AMD EPYC, Intel Xeon).", "levels of the glass in our DFT code, once with HSE06 and twice with dielectric-dependent PBE0, 6 runs (127 atoms): 277 to 637 s each on 16 vCPUs (AMD EPYC, Intel Xeon).", "melt and quench of the insulator on the channel with PET-MAD, 10 runs (295 atoms): 788 to 1,996 s each on 16 vCPUs (AMD EPYC, Intel Xeon).", "r²SCAN relaxation of the stack in our DFT code, 10 runs (391 atoms): 202 to 588 s each on 16 vCPUs (AMD EPYC, Intel Xeon)."]}